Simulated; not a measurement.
{"material": "amorphous B₅₈Si₄₂ at 2.279 g/cm³", "nominal_atomic_percent": {"B": 58.0, "Si": 42.0}, "how_its_cells_were_made": "Learned potentials (NEPs) cooled 6 melts of about 100 atoms (starting temperature 2200 to 2500 K) at 4.8 to 5.4 K/ps, at the stated density. Of several coolings of each, the amorphous one of lowest energy was annealed by the learned potential PET-MAD. The amorphous ones were 6 from NEP89. VASP, in r²SCAN+rVV10 without spin, then relaxed each glass's atoms at 0 K. Springs hindered gas molecules from forming while it was hot. The density is an input. So fast a quench leaves far more dangling bonds than a real film has, and the composition may really crystallise or unmix.", "cell": "Number 6 of 6. One cell's values scatter about the glass's.", "atoms_in_the_cell": {"B": 58, "Si": 42}, "structure": {"method": "A learned potential's quench, last relaxed in r²SCAN+rVV10 by our DFT code.", "cubic_cell_side_angstrom": 10.959, "positions_angstrom": {"B": [[1.95, 7.48, 10.58], [6.92, 0.14, 2.73], [9.06, 4.63, 5.75], [10.63, 4.78, 4.99], [8.29, 3.1, 5.18], [5.89, 1.42, 3.46], [9.46, 1.9, 4.28], [5.83, 1.11, 1.69], [4.33, 1.52, 2.7], [10.46, 4.46, 6.79], [1.46, 5.84, 10.92], [1.58, 6.94, 1.37], [3.7, 7.43, 10.36], [0.29, 8.16, 6.1], [2.93, 6.35, 2.43], [0.3, 1.54, 4.72], [5.1, 7.16, 0.32], [9.43, 8.37, 9.41], [10.88, 3.18, 3.98], [4.44, 6.82, 5.24], [10.03, 0.66, 5.73], [4.25, 0.26, 1.44], [8.89, 9.69, 8.44], [6.06, 9.57, 3.09], [6.07, 10.83, 4.34], [10.75, 2.46, 0.75], [9.3, 4.01, 4.12], [8.53, 1.6, 5.95], [7.16, 6.86, 8.17], [7.53, 8.51, 8.71], [4.45, 5.93, 6.83], [3.45, 5.29, 5.62], [2.81, 6.14, 9.73], [0.66, 9.14, 7.39], [10.85, 2.9, 7.43], [9.74, 1.55, 7.24], [3.05, 3.68, 5.17], [0.89, 7.43, 7.63], [9.79, 3.8, 1.04], [3.76, 8.56, 5.07], [6.75, 8.11, 7.05], [4.52, 9.82, 4.07], [4.66, 6.39, 2.0], [4.56, 5.91, 10.09], [5.13, 5.39, 0.7], [3.44, 0.02, 3.09], [1.98, 5.17, 1.52], [10.42, 1.28, 10.49], [8.04, 8.26, 5.69], [7.81, 9.49, 7.03], [8.94, 3.24, 6.92], [4.35, 9.65, 2.28], [0.41, 1.41, 6.57], [4.5, 0.69, 4.3], [3.75, 4.89, 1.86], [5.85, 10.26, 1.43], [8.66, 6.85, 8.98], [9.12, 1.99, 0.87]], "Si": [[10.81, 4.82, 10.32], [0.3, 2.76, 9.38], [1.91, 9.44, 5.43], [6.9, 4.47, 0.89], [3.33, 3.27, 3.05], [0.67, 10.65, 10.95], [5.77, 6.58, 3.64], [9.7, 9.59, 6.2], [5.9, 5.18, 5.5], [8.93, 0.76, 2.59], [0.35, 6.74, 4.69], [7.55, 3.71, 8.39], [1.67, 10.92, 7.29], [9.12, 0.67, 8.95], [3.47, 8.05, 1.37], [6.99, 0.16, 6.15], [0.95, 3.42, 2.21], [3.57, 10.8, 8.66], [6.36, 2.98, 4.72], [0.55, 8.65, 9.56], [1.13, 3.26, 5.67], [8.69, 4.77, 2.38], [5.34, 1.01, 7.65], [2.64, 6.78, 4.34], [8.39, 5.12, 10.11], [4.31, 2.14, 5.77], [7.05, 2.2, 0.52], [10.84, 10.16, 2.21], [3.17, 4.29, 10.81], [6.45, 8.75, 10.79], [7.91, 6.32, 6.27], [2.76, 6.64, 7.79], [0.14, 7.81, 2.53], [5.74, 5.49, 8.42], [4.67, 8.09, 6.89], [10.48, 6.03, 8.17], [8.96, 7.06, 2.25], [7.42, 8.16, 3.73], [1.45, 0.09, 3.7], [6.96, 1.66, 9.23], [2.98, 0.26, 10.81], [8.53, 7.73, 0.1]]}}, "density": {"method": "It's an input.", "g_per_cm3": 2.28}, "pressure": {"method": "The static pressure at that density, in r²SCAN+rVV10 by our DFT code.", "known_error": "It was within 1.5 GPa of VASP's in 19 films. It depends on the quench, and isn't a prediction of a deposited film's stress.", "gpa": -4.7}, "thermal_conductivity": {"method": "Calculated by the harmonic theory of Allen and Feldman, in r²SCAN+rVV10 without spin, by our plane-wave PAW DFT code. That relaxed the cell's atoms again at its volume, to 0.003 eV/Å, and found its force constants by perturbation theory, at 500 eV and the k-point (¼, ¼, ¼). They were interpolated to 4×4×4 wavevectors. The long-ranged forces of the Born charges are left out in this cell, where the filled and empty levels at that k-point, which may be a defect's, lie within 0.5 eV, and the levels there are smeared by 0.05 eV. A mode's diffusivity sums its couplings to the others by the heat flux, and we gave that sum's delta function a Gaussian's standard deviation of 1.5 meV, which is four spacings of the lower half of the modes. The modes have Bose–Einstein statistics, and the structure is frozen at every temperature. Anharmonicity, the long free paths of sound waves, any electrons' heat and a film's interfaces are left out.", "known_error": "It failed its check, and can read far too low. For 17 films of silicon nitride, silicon and carbon at room temperature, it gave a median 0.7 of the measured value, and 0.4 to 1.0 for eight in ten. It told them apart no better than one constant does. Hydrogenated silicon came out at a third of the measured value, and a bulk diamond-like carbon at under a tenth. Three carbon films read 0.8 to 1.5 at room temperature, and 0.4 to 0.9 at 100 K.", "cautions": ["Some of these results are doubtful; see the notes after them."], "at_300_k_w_per_m_k": 0.77, "along_x_y_and_z_at_300_k_w_per_m_k": [0.766, 0.775, 0.769], "by_temperature_w_per_m_k": {"100 K": 0.389, "150 K": 0.557, "200 K": 0.662, "250 K": 0.727, "300 K": 0.77, "400 K": 0.82, "500 K": 0.845, "600 K": 0.86}, "notes_on_the_results": {"cautions": ["In this cell, halving or doubling the Gaussian changes the value at 100 K by 14%."]}}, "run_times": ["r²SCAN+rVV10 relaxation, perturbation theory and Allen–Feldman sums in our DFT code (100 atoms): 412 s on 16 vCPUs (AMD EPYC)."]}